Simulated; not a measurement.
{"formula": "CsAgAlF6", "space_group": "Pnma", "property": "magnetic ordering temperature, exchange couplings and magnons", "method": {"name": "r²SCAN fit to collinear orders' energies, with a classical Monte Carlo", "program": "The DFT code and UppASD 6.0.2", "known_error": "Our tests had too few crystals with such spins to give its error."}, "notes": ["The couplings are from the energies of collinear orders, with the relaxed crystal held. 14 runs were made, in cells of up to 72 atoms. The k-meshes have 16 to 36 points.", "The magnons are from linear spin-wave theory without anisotropy.", "The Curie–Weiss temperature is much rougher than an ordering temperature, and can have the wrong sign where couplings compete.", "A coupling's neighbours are the number of such pairs that an atom of its first site has, on average.", "With the same couplings, quantum spins S would have mean-field and Curie–Weiss temperatures (S + 1)/S times as large as these classical ones.", "The remaining notes are on the crystal's structure and ground state.", "r²SCAN can choose the wrong magnetic order, or give one to a crystal that really has none."], "caution": "Some of these results are doubtful; see the notes after them.", "structure": {"cell": {"a": 7.346, "b": 7.231, "c": 10.349}, "sites": [["Cs", "4c", 0.0271, 0.25, 0.3701], ["Ag", "4c", 0.2062, 0.25, 0.7453], ["Al", "4a", 0, 0, 0], ["F", "4c", 0.0457, 0.25, 0.0034], ["F", "4c", 0.4526, 0.25, 0.8384], ["F", "8d", 0.1237, 0.516, 0.8501], ["F", "8d", 0.2083, 0.5376, 0.0872]], "relaxed_in": "r²SCAN", "starting_structure": "a measured one from the Crystallography Open Database"}, "values": {"neel_temperature_K": null, "mean_field_temperature_K": 204, "curie_weiss_temperature_K": -213, "model_keeps_the_order": true, "magnon_bandwidth_meV": 103, "fastest_magnon_speed_km_per_s": 57, "slowest_magnon_speed_km_per_s": 3.4, "mean_spins_with_what_they_induce_μB": {"Ag": 1.0}, "chief_couplings": [{"pair": "Ag–Ag", "distance_Å": 3.67, "neighbours": 2, "spins": "opposed", "J_meV": -27.0}, {"pair": "Ag–Ag", "distance_Å": 6.35, "neighbours": 4, "spins": "parallel", "J_meV": 0.04}, {"pair": "Ag–Ag", "distance_Å": 6.93, "neighbours": 2, "spins": "opposed", "J_meV": -0.01}, {"pair": "Ag–Ag", "distance_Å": 7.07, "neighbours": 2, "spins": "opposed", "J_meV": 0.01}, {"pair": "Ag–Ag", "distance_Å": 7.35, "neighbours": 2, "spins": "parallel", "J_meV": -0.7}]}, "ground_state": {"method": "r²SCAN", "program": "dft", "energy_above_hull_meV_per_atom": 0, "magnetic_order": "antiferromagnetic"}, "notes_on_the_results": {"notes": ["They are fitted to E = −Σ J e·e over pairs of unit vectors, so a positive J favours parallel spins. There are 6 couplings, out to 7.3 Å, which take in those of longer bonds. Of the couplings, 1 is too small to tell from none, and taken as none. The fit misses the energies by 0.00 meV per spin, where those energies span 54 meV per spin. Divalent silver is like divalent copper, for which KCuF₃ came out over four times too warm, and it has hardly been tested here.", "All of one atom's couplings add up to: Ag +52.8 meV. In such a sum each counts as positive where it favours this order. In the model, parallel spins lie 54 meV per spin above this order, with the structure held.", "In the model this order is stable against every small turn, so no spiral, canting or other order lies lower.", "In a classical Monte Carlo (UppASD) it orders at 17 K, against 204 K in mean field. Its couplings of over a twentieth of the strongest join the spins only into chains. The Monte Carlo's figure then rests on what little holds the order together, and on the shape of the sample that was simulated, so it isn't given as a value. Whether and where the real crystal orders would also depend on quantum fluctuations and on the anisotropy, which is left out.", "The remaining notes are on the crystal's structure and ground state.", "Without a U, the gap in r²SCAN of a compound with moments on an open d shell can be several times too narrow."]}, "run_times": {"this_property": ["r²SCAN single point, 14 runs (spin-polarised): from 16 s (36 atoms, 36 k-points) to 80 s (72 atoms, 3×3×3 k-mesh) on 16 vCPUs (AMD EPYC), summing to 8.3 min.", "UppASD, classical Heisenberg Monte Carlo temperature scan with the model's ground state and spin waves (4 spins and 24 couplings per cell, supercells of some thousands of spins): 15 s on 16 vCPUs (Intel Xeon).", "Together these used 2.3 vCPU-hours."]}}